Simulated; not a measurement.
{"formula": "Ca8MgGa2", "space_group": "Immm", "property": "orbital make-up of the electronic states", "method": {"name": "r²SCAN, with Löwdin's projections of the states", "program": "our DFT code", "known_error": "In our tests on 61 crystals, our DFT code and VASP agreed within 0.05 eV on a centre and 1 point on a share nine times in ten, but another choice of orbitals often changes a share by 10 to 60% of itself, and typically moves a centre by 0.1 eV, or by 0.3 for an early metal's d and 0.7 for a metal's p."}, "notes": ["Our DFT code projects the states on free atoms' orbitals, made orthogonal by Löwdin's method, and our own script averages over energy, so counts and shares are approximate.", "A shell's centre is the mean energy of the middle 80% of its filled states, over all its element's atoms, and its marks are the means around their 10% and 90% points. Its count includes its share of the bonds, so a formally empty shell has one too.", "Energies are from the Fermi level, and states are counted down to −17 eV. A shell may have gaps between its marks, so its centre is a mean and needn't be a level. Weight in a distant band can pull a mark far out, and the centre too.", "Densities of states are of both spins, and are converged to about 5%, except beside narrow peaks and in dips. Those at the Fermi level are averaged over about 0.1 eV, so beside a steep edge they take in its tail.", "The rest of the states lies in shells that aren't named, such as most elements' outer s, or in no orbital, as between the atoms. Most metals' empty p shells aren't projected on, so their neighbours' counts and shares take in part of that weight.", "The empty d shell of Ca is projected on for the shares, and not for the counts.", "The d shell of Ca is wide enough to take in part of the neighbours' states, so its weight at the Fermi level can be too high."], "caution": "The crystal's structure or ground state is in some doubt; see the notes after the results.", "values": {"filled_shells": {"Ga 4s": {"electrons_per_atom": 1.7, "centre_eV": -5.71, "lower_mark_eV": -6.2, "upper_mark_eV": -3.2}, "Ga 4p": {"electrons_per_atom": 3.8, "centre_eV": -1.18, "lower_mark_eV": -2.4, "upper_mark_eV": -0.4}}, "states_at_the_fermi_level_per_eV_per_atom": 0.49, "mean_states_per_eV_per_atom_in_ranges_from_the_fermi_level": {"−1.5 to 0 eV": 0.7, "−0.3 to 0 eV": 0.65, "0 to 0.3 eV": 0.54, "0 to 1.5 eV": 0.93}, "shares_at_the_fermi_level_percent": {"Ca 3d": 60, "Ga 4p": 12, "the rest": 28}, "states_at_the_fermi_level_per_eV_per_atom_of_its_element": {"Ca 3d": 0.4, "Ga 4s": 0.011, "Ga 4p": 0.32}}, "structure": {"cell": {"a": 5.193, "b": 8.868, "c": 15.487}, "sites": [["Ca", "4g", 0, 0.3177, 0], ["Ca", "4i", 0, 0, 0.1458], ["Ca", "8l", 0, 0.2076, 0.3377], ["Mg", "2b", 0, 0.5, 0.5], ["Ga", "4j", 0.5, 0, 0.3062]], "relaxed_in": "r²SCAN", "starting_structure": "a calculated one from the Alexandria database"}, "ground_state": {"method": "r²SCAN", "program": "our DFT code", "energy_above_hull_meV_per_atom": 86, "magnetic_order": "ferromagnetic", "kind_of_order_is_decided_in_this_method": false}, "notes_on_the_results": {"notes": ["Within 1.5 eV of the Fermi level the density of states, per eV and atom and averaged over about 0.1 eV, is highest (1.30) at +1.35 eV. Within 1.5 eV of the Fermi level it is lowest (0.47) at +0.05 eV.", "The remaining notes are on the crystal's structure and ground state.", "The magnetic order is undecided, since the lowest states are too close to rank with confidence. DFT often gives a metal weak moments that the real one lacks, so this one's may not be real."]}, "run_times": {"this_property": ["Our DFT code, r²SCAN single point with density of states, 2 runs (11 atoms, 7×7×7 k-mesh, 13×13×13 k-mesh for the density of states, spin-polarised): 1.9 to 2.3 min each on 16 vCPUs (AMD EPYC).", "Of these, the runs added for the analysis of the shells (methods run: r²SCAN) used 31 vCPU-minutes.", "Of these, the runs added for the analysis of the Fermi level (methods run: r²SCAN) used 37 vCPU-minutes.", "A calculation may also rest on runs that weren't added for it."]}}